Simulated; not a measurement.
{"material": "BiTeCl on GaSe", "family": "stacked monolayers of unlike semiconductors", "design": {"first": "GaSe", "second": "BiTeCl"}, "what": "The band offsets of one monolayer on another. The barrier for an electron is the second sheet's conduction edge less the first's, and for a hole the first's valence edge less the second's. Where a sheet's two faces are of different elements, the one named last faces the other sheet. A polar sheet's free structure may be given either way up. No sheet's stability was tested. Structures are Cartesian, in Å.", "method": "The programs are VASP 6.6.1 (our patched build r9) and our DFT code, both without spin polarisation. Each free sheet is relaxed in r²SCAN+rVV10 in VASP, within its structure type, after a rough relaxation in PBEsol. Its band edges against the vacuum are from HSE06 in VASP, plus a shift by spin–orbit coupling. Its r²SCAN edges, which are given for comparison, are also VASP's, without the coupling. For GaSe, the spin–orbit shift is from r²SCAN in VASP. For BiTeCl, the spin–orbit shift is the difference between HSE06's bands with and without the coupling, in our DFT code. That sheet's bands are then interpolated onto a finer k-mesh, with the help of r²SCAN's bands with the coupling, also from our DFT code. The rise in the vacuum level across BiTeCl is from HSE06 in VASP, plus what the coupling adds to it in our DFT code's HSE06. A slightly strained common cell gives the spacing, the binding and the dipole that joining makes, which is added to the offsets. The stack is relaxed in r²SCAN+rVV10 in VASP, with no dipole correction. Its binding and dipole are from single points in r²SCAN+rVV10 in our DFT code, with a dipole correction and without spin–orbit coupling. The common cell stands for a twisted or incommensurate stack, on which the spacing and binding depend. The sheets' mixing of states and screening of each other are left out, as are excitons, and an alloy is one ordered cell. The check against measurements used only VASP, with spin–orbit shifts from r²SCAN, so the steps in our DFT code are untested against measurement.", "check_against_measurements": {"summary": "No barrier for electrons was scored against a measurement in this family. Five between dichalcogenides of Mo, W or Pt were missed by 0.07 eV on average (Baranowski 2017, Li 2021, Catanzaro 2023, Zhao 2024, Zhang 2025). The one that was found for another sheet, from MoS₂ into BN, is converted from two measurements for holes that disagree (Xing 2020, Huberich 2026), and the calculation is 1.3 eV under their mean. The barrier for holes failed its check, mostly through doubtful measurements that it missed by up to 2.8 eV, as from WSe₂ into SnS₂ (Zribi 2019). It was 0.4 to 0.5 eV too small into BN from three dichalcogenides (Ulstrup 2019, Sushko 2020, Magorrian 2022), and 0.4 too large from MoSe₂ into PbI₂ (Xiao 2020). From WS₂ into GaS it is 0.97 eV, against 0.58 for stoichiometric GaS and 0.92 for a sulphur-poor film (Lu 2021). The least change below is a guess from those misses. No binding energy was checked.", "properties": {"barrier for electrons": {"bar": "unchecked", "least_change_taken_as_resolved": "0.6 eV"}}, "failed": {"barrier for holes": "an error in a change of 1.12 eV, against a bar of 0.35 and 1.07 for predicting no change, mostly through three doubtful measurements among nine"}}, "first": {"name": "GaSe", "formula": "GaSe", "structure_type": "like GaSe, with pairs of bonded cations", "edges_against_the_facing_vacuum_eV": {"r2SCAN": {"valence": -6.069, "conduction": -3.491}, "HSE06": {"valence": -6.356, "conduction": -3.353}, "HSE06_with_spin_orbit_shift": {"valence": -6.333, "conduction": -3.35}}, "edges_in_this_cell's_zone": ["0.28 Å⁻¹ from Γ", "Γ"], "gap_eV": 2.983, "least_direct_gap_eV": 3.05, "vacuum_rise_from_far_to_facing_side_eV": 0.0, "before_relaxing": {"symbols": ["Se", "Ga", "Ga", "Se"], "cell": [[3.7268, 0.0, 0.0], [-1.8634, 3.227503, 0.0], [0.0, 0.0, 18.655148]], "positions": [[0.0, 2.151669, 7.0], [0.0, 0.0, 8.107574], [0.0, 0.0, 10.547574], [0.0, 2.151669, 11.655148]]}, "relaxed": {"symbols": ["Se", "Ga", "Ga", "Se"], "cell": [[3.751026, 0.0, 0.0], [-1.875513, 3.248484, 0.0], [0.0, 0.0, 18.760122]], "positions": [[-0.0, 2.165656, 7.0], [-0.0, 0.0, 8.164081], [-0.0, 0.0, 10.596041], [-0.0, 2.165656, 11.760122]]}}, "second": {"name": "BiTeCl", "formula": "BiTeCl", "structure_type": "octahedra, like CdI₂", "edges_against_the_facing_vacuum_eV": {"r2SCAN": {"valence": -7.133, "conduction": -4.96}, "HSE06": {"valence": -7.416, "conduction": -4.944}, "HSE06_with_spin_orbit_shift": {"valence": -7.183, "conduction": -5.846}}, "edges_in_this_cell's_zone": ["Γ", "Γ"], "gap_eV": 1.337, "least_direct_gap_eV": 1.337, "vacuum_rise_from_far_to_facing_side_eV": 1.3, "before_relaxing": {"symbols": ["Cl", "Bi", "Te"], "cell": [[3.7752, 0.0, 0.0], [-1.8876, 3.269419, 0.0], [0.0, 0.0, 17.550974]], "positions": [[0.0, 2.179613, 7.0], [0.0, 0.0, 8.489593], [1.8876, 1.089806, 10.550974]]}, "relaxed": {"symbols": ["Cl", "Bi", "Te"], "cell": [[4.247868, 0.0, 0.0], [-2.123934, 3.678762, 0.0], [0.0, 0.0, 17.38931]], "positions": [[-0.0, 2.452508, 7.0], [-0.0, 0.0, 8.623537], [2.123934, 1.226254, 10.38931]]}}, "alignment": "type II, with electrons in BiTeCl and holes in GaSe, 0.52 eV apart", "barriers_from_first_into_second_eV": {"electron": -2.467, "hole": 0.82}, "stack": {"principal_strains": [[-0.0096, -0.0096], [0.0099, 0.0099]], "spacing_A": 3.406, "rigid_binding_meV_per_A2": 9.95, "rise_of_second_sheet_by_the_dipole_eV": 0.03, "before_relaxing": {"symbols": ["Se", "Ga", "Ga", "Se", "Se", "Ga", "Ga", "Se", "Se", "Ga", "Ga", "Se", "Se", "Ga", "Ga", "Se", "Cl", "Bi", "Te", "Cl", "Bi", "Te", "Cl", "Bi", "Te"], "cell": [[7.430139, 0.0, 0.0], [-3.715069, 6.43469, 0.0], [0.0, 0.0, 25.425432]], "positions": [[0.0, 2.144897, 7.0], [0.0, 0.0, 8.164081], [0.0, 0.0, 10.596041], [0.0, 2.144897, 11.760122], [-1.857535, 5.362241, 7.0], [-1.857535, 3.217345, 8.164081], [-1.857535, 3.217345, 10.596041], [-1.857535, 5.362241, 11.760122], [3.71507, 2.144897, 7.0], [3.71507, 0.0, 8.164081], [3.71507, 0.0, 10.596041], [3.71507, 2.144897, 11.760122], [1.857535, 5.362241, 7.0], [1.857535, 3.217345, 8.164081], [1.857535, 3.217345, 10.596041], [1.857535, 5.362241, 11.760122], [2.786713, 0.17, 15.036122], [4.02507, 2.314897, 16.659659], [1.548357, 2.314897, 18.425432], [-0.928356, 2.314897, 15.036122], [0.31, 4.459793, 16.659659], [-2.166713, 4.459793, 18.425432], [2.786713, 4.459793, 15.036122], [0.31, 0.17, 16.659659], [5.263426, 0.17, 18.425432]]}, "relaxed": {"symbols": ["Se", "Ga", "Ga", "Se", "Se", "Ga", "Ga", "Se", "Se", "Ga", "Ga", "Se", "Se", "Ga", "Ga", "Se", "Cl", "Bi", "Te", "Cl", "Bi", "Te", "Cl", "Bi", "Te"], "cell": [[7.430139, 0.0, 0.0], [-3.715069, 6.43469, 0.0], [0.0, 0.0, 25.537979]], "positions": [[0.0006, 2.145018, 7.002176], [3.9e-05, -0.000883, 8.180658], [0.000433, -0.00203, 10.607234], [0.008234, 2.143558, 11.776166], [-1.857328, 5.361761, 7.000959], [5.572137, 3.216804, 8.181432], [5.571222, 3.216739, 10.609505], [-1.860688, 5.357013, 11.788671], [3.715358, 2.144741, 7.0], [3.713835, 0.000942, 8.181888], [3.71276, 0.001635, 10.610566], [3.716659, 2.145977, 11.795342], [1.856698, 5.362696, 7.001374], [1.859298, 3.217882, 8.181194], [1.861122, 3.218415, 10.608394], [1.851567, 5.367586, 11.783917], [2.791514, 0.174893, 15.1868], [4.025485, 2.315173, 16.785118], [1.54636, 2.314685, 18.537609], [-0.94312, 2.317488, 15.200549], [0.309653, 4.460545, 16.793063], [-2.16571, 4.461504, 18.537769], [2.794929, 4.452568, 15.189476], [0.310236, 0.168796, 16.793612], [5.264475, 0.168497, 18.537979]]}}, "run_times": ["HSE06 bands of a free sheet in our DFT code, on 12×12 k-points (3 atoms): 20 s on 16 vCPUs (Intel Xeon).", "HSE06 bands of a free sheet with spin–orbit coupling in our DFT code, on 12×12 k-points (3 atoms): 348 s on 16 vCPUs (Intel Xeon).", "r²SCAN bands of a free sheet with spin–orbit coupling in our DFT code, on 24×24 k-points (3 atoms): 67 s on 16 vCPUs (AMD EPYC).", "single point in r²SCAN+rVV10, in our DFT code, 3 runs (9 to 25 atoms): 8 to 31 s each on 8 vCPUs (AMD EPYC)."]}